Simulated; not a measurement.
{"material": "amorphous SiO₂/largely crystalline HfO₂ with an oxide layer of 75% La and 25% Sm", "family": "dipole layers between amorphous silica and largely crystalline hafnia", "design": {"dopant": "La", "codopant": "Sm", "share": 25}, "added_cations_1e14_per_cm2": {"La": 5.44, "Sm": 1.81}, "method": "Learned potentials made this structure. NEP89 quenched the two films, and PET-MAD relaxed them, and then, with every mass set to 25 u, melted the middle of the stack at 5000 K, held it at 3200 K for 4.5 ps, cooled it to 1400 K in 9 ps and then to 100 K, and relaxed it. r²SCAN in our DFT code at 500 eV (PAW, Γ point, dipole correction) then relaxed it for up to 12 steps, towards 0.12 eV/Å. Atoms tagged 0 stayed where the potentials put them, and those tagged 2 moved as one body. The undoped stacks' and crystalline oxides' values were calculated beforehand in our DFT code, with the same PAW files. A threshold shift is the vacuum step of a blank, which is the same stack with a layer of HfO₂, less this stack's. The learned potential is poor for open 4f shells, so it melted Y in place of Sm, and only the DFT relaxation tells the two apart. There Sm is trivalent, with its 4f electrons held in the core, so their levels are left out of the gap.", "check_against_measurements": "This method missed its check: for six elements, differences between mean shifts were 0.32 V off, where 0.25 was allowed and predicting no change gives 0.44. That supports a large change's direction, and not its size. The other quantities are unchecked. No measured shift was compared for Sm.", "limits": "There is no silicon channel, gate metal or fixed charge, and the layer was put at the interface by hand. The potentials have no explicit long-range electrostatics. PET-MAD's energies favour large dipoles more than r²SCAN's do, so it probably exaggerates differences between layers. The slab's free faces can set its gap. The melt's height is fixed by an assumed volume for each oxide, which the added thickness mostly repeats.", "note": "This is one small glass. Its step scatters from glass to glass by 0.6 to 1.2 V, depending on the layer, so only the mean of many is a prediction. A state's shares are as our DFT code divides it among the atoms, and another division would give other shares.", "caution": "Some of these results are doubtful; see the notes after them.", "zero_of_the_shifts": "The blank only adds HfO₂ to HfO₂, which should shift nothing, yet its vacuum step lies 0.26 ± 0.05 V from that of the stack with no layer, for an unknown cause. So the zero of these shifts is unsure by about that much, and those from the blank were mostly more negative than the measured ones.", "threshold_shift_of_all_cells_V": {"mean": -0.629, "standard_error": 0.072, "cells": 127, "mean_from_the_stack_with_no_layer": -0.373}, "r2SCAN": {"vacuum_step_hafnia_less_silica_eV": -1.007, "slab_gap_eV": 3.733, "highest_filled_state_shares": {"O": 0.94, "Si": 0.03, "Hf": 0.0, "La": 0.03, "Sm": 0.0}, "lowest_empty_state_shares": {"O": 0.4, "Si": 0.0, "Hf": 0.56, "La": 0.04, "Sm": 0.0}, "threshold_shift_V": -0.619, "largest_force_left_eV_per_angstrom": 0.129, "dopants": {"La": {"effective_coordination_number": 5.9, "oxygen_bond_angstrom": 2.464, "share_of_its_oxygens_on_Si": 0.47, "share_of_its_oxygens_on_Hf": 0.59}, "Sm": {"effective_coordination_number": 5.23, "oxygen_bond_angstrom": 2.305, "share_of_its_oxygens_on_Si": 0.55, "share_of_its_oxygens_on_Hf": 0.55}}, "Si_O_Si_bridges": 41, "oxygens_on_one_Si": 14, "O_O_bonds": 0}, "structure_from_the_learned_potentials": {"cell_angstrom": [10.5, 10.5, 30.0], "elements": "O Si O O O O O O O O O O O Si Si Si O O Si Si O O O O Si Si O Si Si O Si O Si O O O O Si O Si Si O O O Si O O O O O Si O O O O O O O Si O Si O Si O O Si Si Si Si O O O O Hf O O O Hf O O O Hf O O Hf O O Hf Hf O O Hf O O O O Hf O O O O Hf Hf O Hf O Hf Hf O Hf O O O Hf O O Hf O O Hf O O O Hf Hf O Hf O O O O Hf Hf O O Hf O O O O O Hf O O La O O La Sm O O Sm O O O O La O La La O La O O", "tags": "10011000111011110011001000001110011011000111110101101001111000011100110012112122211122112221111112212122222121121222112122112111221221122111222111111111111111111111", "positions_angstrom": [[1.192, 8.881, 12.21], [8.002, 7.991, 6.285], [7.133, 3.147, 7.656], [7.823, 6.587, 9.729], [0.605, 4.406, 9.91], [8.863, 3.274, 5.748], [6.727, 7.056, 5.898], [1.797, 2.548, 8.735], [1.237, 0.626, 18.154], [4.55, 4.934, 13.159], [1.35, 6.899, 10.52], [3.029, 1.208, 6.821], [3.035, 0.035, 13.42], [5.898, 9.841, 11.721], [1.202, 3.808, 15.743], [4.56, 5.815, 14.586], [7.755, 9.486, 5.623], [6.931, 1.698, 5.399], [4.515, 4.645, 11.551], [7.03, 7.542, 13.738], [6.109, 5.636, 8.031], [7.339, 0.576, 7.759], [0.144, 1.908, 10.763], [2.779, 5.827, 8.637], [5.842, 5.8, 6.444], [6.678, 1.872, 8.526], [9.803, 2.257, 8.204], [6.895, 0.259, 6.201], [4.985, 9.114, 9.65], [5.574, 7.121, 14.441], [0.298, 7.782, 11.397], [10.271, 7.116, 8.416], [10.006, 3.238, 6.885], [9.792, 10.098, 16.756], [4.784, 3.034, 11.4], [5.298, 10.439, 6.203], [5.684, 5.362, 10.67], [6.3, 2.352, 11.53], [10.113, 4.796, 7.331], [2.876, 5.554, 7.037], [8.895, 7.682, 9.074], [7.003, 2.127, 10.072], [7.126, 3.29, 12.46], [6.468, 9.718, 10.159], [1.497, 10.024, 13.366], [9.903, 3.157, 12.886], [8.03, 8.326, 7.87], [3.038, 4.978, 11.024], [1.516, 6.285, 6.452], [6.502, 8.939, 12.912], [0.52, 2.154, 12.403], [4.183, 9.732, 8.368], [5.926, 0.891, 12.198], [0.881, 2.665, 6.236], [4.234, 6.1, 6.313], [9.593, 8.368, 10.406], [8.03, 7.875, 14.936], [4.391, 9.344, 11.178], [1.905, 5.489, 9.989], [3.01, 3.944, 6.843], [10.464, 6.344, 6.992], [6.355, 4.455, 5.629], [4.367, 0.51, 7.406], [10.242, 6.797, 12.541], [2.038, 2.631, 12.595], [6.215, 6.307, 9.474], [2.219, 2.569, 7.155], [7.271, 3.165, 6.043], [0.387, 2.768, 9.454], [5.224, 7.564, 9.354], [9.401, 7.14, 5.986], [5.075, 1.674, 8.309], [8.794, 8.536, 19.426], [9.066, 10.057, 24.173], [3.101, 9.797, 20.001], [0.194, 7.398, 21.029], [5.565, 8.593, 22.78], [9.146, 3.203, 20.252], [2.065, 0.816, 22.593], [2.066, 3.342, 22.781], [7.316, 0.85, 24.549], [8.901, 6.597, 20.299], [5.819, 2.89, 18.51], [7.424, 6.383, 12.759], [7.314, 7.475, 23.069], [3.814, 6.101, 24.541], [9.234, 3.422, 18.298], [1.295, 9.396, 17.028], [2.066, 10.058, 24.174], [3.817, 8.909, 24.601], [9.064, 0.811, 22.59], [5.669, 1.501, 20.309], [6.874, 10.291, 20.449], [3.258, 9.123, 16.96], [0.226, 2.569, 16.063], [7.821, 1.829, 16.756], [6.126, 0.849, 17.075], [3.816, 0.851, 24.544], [2.066, 8.592, 22.782], [5.556, 6.07, 18.664], [5.566, 6.068, 22.588], [1.959, 0.97, 20.088], [3.815, 2.226, 23.074], [9.065, 3.336, 22.785], [5.566, 4.81, 24.17], [7.312, 3.661, 24.6], [3.814, 7.477, 23.071], [0.556, 6.215, 18.129], [7.314, 8.909, 24.596], [9.75, 1.53, 17.402], [3.79, 1.821, 20.975], [0.317, 3.658, 24.6], [10.388, 4.955, 20.163], [5.566, 10.06, 24.173], [9.067, 8.588, 22.782], [0.313, 6.099, 24.55], [9.003, 10.122, 20.585], [7.076, 7.234, 20.958], [9.069, 6.06, 22.589], [2.018, 8.192, 20.436], [2.06, 6.065, 22.591], [3.816, 3.66, 24.599], [0.478, 2.496, 21.004], [1.946, 4.336, 20.633], [0.315, 7.471, 23.075], [1.393, 4.781, 17.1], [5.694, 5.545, 20.551], [4.988, 0.873, 15.501], [0.316, 8.908, 24.601], [7.315, 6.102, 24.541], [7.642, 4.817, 20.122], [2.065, 4.809, 24.173], [7.314, 2.224, 23.075], [3.908, 7.445, 20.938], [5.035, 0.482, 18.716], [0.316, 2.223, 23.074], [5.565, 3.343, 22.779], [1.414, 9.22, 14.811], [4.02, 4.515, 20.592], [7.368, 2.402, 21.002], [5.568, 0.817, 22.592], [9.066, 4.808, 24.173], [0.313, 0.848, 24.545], [9.21, 1.185, 19.424], [3.831, 2.282, 13.845], [6.599, 9.418, 17.2], [0.279, 7.438, 16.466], [5.388, 8.765, 19.374], [0.96, 6.881, 14.431], [0.575, 10.03, 20.7], [1.194, 8.149, 18.608], [8.562, 8.36, 16.979], [2.738, 3.271, 15.631], [3.157, 6.622, 14.743], [2.164, 5.953, 19.399], [0.401, 0.674, 13.123], [4.185, 9.131, 15.024], [2.229, 3.016, 19.217], [8.802, 4.815, 11.978], [7.319, 4.369, 17.56], [0.638, 4.834, 14.663], [3.719, 4.266, 17.825], [5.076, 4.882, 15.8], [8.997, 6.302, 18.21]]}, "structure_after_r2SCAN": {"cell_angstrom": [10.5, 10.5, 30.0], "elements": "O Si O O O O O O O O O O O Si Si Si O O Si Si O O O O Si Si O Si Si O Si O Si O O O O Si O Si Si O O O Si O O O O O Si O O O O O O O Si O Si O Si O O Si Si Si Si O O O O Hf O O O Hf O O O Hf O O Hf O O Hf Hf O O Hf O O O O Hf O O O O Hf Hf O Hf O Hf Hf O Hf O O O Hf O O Hf O O Hf O O O Hf Hf O Hf O O O O Hf Hf O O Hf O O O O O Hf O O La O O La Sm O O Sm O O O O La O La La O La O O", "tags": "10011000111011110011001000001110011011000111110101101001111000011100110012112122211122112221111112212122222121121222112122112111221221122111222111111111111111111111", "positions_angstrom": [[1.101, 8.708, 12.323], [8.002, 7.991, 6.285], [7.133, 3.147, 7.656], [7.815, 6.608, 9.741], [0.578, 4.387, 9.879], [8.863, 3.274, 5.748], [6.727, 7.056, 5.898], [1.797, 2.548, 8.735], [0.548, 0.825, 18.0], [4.351, 5.017, 13.115], [1.271, 6.913, 10.479], [3.029, 1.208, 6.821], [2.844, 0.044, 13.364], [5.57, 9.931, 11.763], [0.521, 3.957, 15.47], [4.223, 5.856, 14.536], [7.755, 9.486, 5.623], [6.931, 1.698, 5.399], [4.408, 4.698, 11.504], [6.613, 7.625, 13.683], [6.109, 5.636, 8.031], [7.339, 0.576, 7.759], [0.11, 1.785, 10.636], [2.779, 5.827, 8.637], [5.842, 5.8, 6.444], [6.678, 1.872, 8.526], [9.803, 2.257, 8.204], [6.895, 0.259, 6.201], [4.916, 9.109, 9.665], [5.24, 7.156, 14.539], [0.191, 7.768, 11.326], [10.271, 7.116, 8.416], [10.006, 3.238, 6.885], [9.206, 10.306, 16.566], [4.559, 3.077, 11.316], [5.298, 10.439, 6.203], [5.584, 5.348, 10.604], [6.075, 2.407, 11.521], [10.113, 4.796, 7.331], [2.876, 5.554, 7.037], [8.895, 7.682, 9.074], [6.879, 2.165, 10.106], [6.747, 3.385, 12.538], [6.319, 9.772, 10.283], [1.331, 10.005, 13.318], [9.383, 2.782, 12.666], [8.03, 8.326, 7.87], [2.916, 5.03, 11.041], [1.516, 6.285, 6.452], [6.023, 9.056, 13.032], [0.184, 2.005, 12.277], [4.183, 9.732, 8.368], [5.626, 0.978, 12.208], [0.881, 2.665, 6.236], [4.234, 6.1, 6.313], [9.582, 8.481, 10.332], [7.696, 7.934, 14.803], [4.148, 9.367, 11.102], [1.835, 5.5, 9.955], [3.01, 3.944, 6.843], [10.464, 6.344, 6.992], [6.355, 4.455, 5.629], [4.367, 0.51, 7.406], [9.971, 6.802, 12.373], [1.591, 2.682, 12.631], [6.214, 6.313, 9.478], [2.219, 2.569, 7.155], [7.271, 3.165, 6.043], [0.374, 2.766, 9.43], [5.242, 7.585, 9.357], [9.401, 7.14, 5.986], [5.075, 1.674, 8.309], [7.907, 8.725, 19.315], [8.141, 10.237, 23.989], [2.209, 9.998, 19.893], [-0.707, 7.576, 20.864], [4.641, 8.774, 22.596], [8.266, 3.383, 20.034], [1.141, 0.996, 22.409], [1.142, 3.522, 22.597], [6.392, 1.03, 24.365], [8.035, 6.777, 20.128], [5.058, 3.003, 18.277], [6.97, 6.521, 12.637], [6.39, 7.655, 22.885], [2.89, 6.281, 24.356], [8.501, 3.634, 18.096], [0.686, 9.57, 16.935], [1.142, 10.239, 23.99], [2.892, 9.089, 24.416], [8.139, 0.991, 22.406], [4.778, 1.657, 20.181], [5.98, 10.474, 20.279], [2.656, 9.061, 17.112], [-0.439, 2.742, 15.872], [7.144, 1.959, 16.544], [5.402, 1.158, 17.047], [2.892, 1.031, 24.36], [1.142, 8.772, 22.598], [4.667, 6.198, 18.446], [4.642, 6.248, 22.404], [1.078, 1.182, 19.951], [2.891, 2.406, 22.89], [8.141, 3.517, 22.6], [4.641, 4.99, 23.986], [6.388, 3.841, 24.415], [2.89, 7.657, 22.887], [-0.244, 6.403, 17.894], [6.39, 9.089, 24.412], [9.043, 1.734, 17.206], [2.87, 2.038, 20.797], [-0.607, 3.838, 24.415], [9.492, 5.118, 20.075], [4.642, 10.24, 23.989], [8.143, 8.768, 22.597], [-0.611, 6.279, 24.365], [8.097, 10.34, 20.424], [6.174, 7.39, 20.771], [8.145, 6.24, 22.404], [1.091, 8.418, 20.295], [1.136, 6.245, 22.406], [2.892, 3.84, 24.415], [-0.425, 2.65, 20.817], [1.05, 4.532, 20.461], [-0.609, 7.652, 22.89], [0.646, 5.079, 16.72], [4.828, 5.739, 20.358], [4.257, 1.095, 15.521], [-0.608, 9.088, 24.417], [6.391, 6.282, 24.357], [6.77, 4.994, 19.894], [1.141, 4.989, 23.988], [6.39, 2.404, 22.891], [2.984, 7.622, 20.751], [4.152, 0.681, 18.575], [-0.608, 2.403, 22.889], [4.641, 3.523, 22.595], [1.157, 9.366, 14.83], [3.159, 4.698, 20.368], [6.478, 2.583, 20.813], [4.644, 0.997, 22.408], [8.141, 4.988, 23.989], [-0.611, 1.028, 24.361], [8.334, 1.351, 19.189], [3.437, 2.425, 13.755], [5.725, 9.632, 16.949], [-0.327, 7.656, 16.286], [4.365, 8.946, 19.128], [0.604, 7.003, 14.353], [-0.329, 10.229, 20.532], [0.247, 8.363, 18.486], [7.838, 8.636, 16.876], [2.082, 3.498, 15.425], [2.806, 6.617, 14.722], [1.274, 6.113, 19.196], [0.157, 0.515, 12.951], [3.824, 9.208, 15.217], [1.313, 3.255, 19.018], [8.582, 4.82, 12.486], [6.512, 4.618, 17.36], [-0.131, 4.879, 14.306], [2.901, 4.444, 17.682], [4.643, 4.84, 15.724], [8.216, 6.506, 18.022]]}, "notes_on_the_results": {"known_limit": "Where our DFT code holds a lanthanide's 4f shell in the core, it uses pslibrary's PAW files with an added f projector. That projector was set by agreement with VASP, so a repeat in VASP isn't wholly independent. "}, "run_times": ["melt and quench of 2 cells with the learned potential PET-MAD, 64 runs (164 atoms): 2,258 to 6,462 s each on 4 vCPUs (AMD EPYC, Intel Xeon).", "r²SCAN relaxation in our DFT code, 128 runs (164 atoms): 135 to 974 s each on 16 vCPUs (AMD EPYC, Intel Xeon).", "HSE06 single point in our DFT code, 4 runs (164 atoms): 419 to 680 s each on 16 vCPUs (AMD EPYC, Intel Xeon)."]}